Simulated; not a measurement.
{"formula": "Ti3ZnN", "space_group": "Cmcm", "property": "plasma frequency and Fermi velocity", "method": {"name": "r²SCAN", "program": "The DFT code and BoltzTraP2 26.3.1", "known_error": "In our tests on 28 metals, its plasma frequencies missed the measured ones by 13% in the median and were mostly too high, most of all in the magnets Fe and FeSn, at 1.7 and 2.6 times the measured."}, "notes": ["BoltzTraP2 interpolated the bands from 264 irreducible k-points. The sums over the Fermi surface are at 300 K, without spin–orbit coupling. The plasma frequency is Drude's, unscreened. All electrons are taken to have one mean free path λ, which isn't calculated. Correlations that make electrons heavier are left out."], "structure": {"cell": {"a": 3.064, "b": 10.632, "c": 8.292}, "sites": [["Ti", "4c", 0, 0.0386, 0.25], ["Ti", "8f", 0, 0.3746, 0.0417], ["Zn", "4c", 0, 0.7459, 0.25], ["N", "4a", 0, 0, 0]], "relaxed_in": "r²SCAN", "starting_structure": "a calculated one from the Materials Project"}, "values": {"plasma_frequency_eV": 3.22, "rms_fermi_velocity_1e5_m_per_s": 2.83, "resistivity_times_mean_free_path_1e-16_ohm_m2": 14.3, "lowest_plasma_frequency_eV": 1.67, "highest_plasma_frequency_eV": 4.49, "resistivity_times_mean_free_path_along_best_axis_1e-16_ohm_m2": 7.98, "resistivity_times_mean_free_path_along_worst_axis_1e-16_ohm_m2": 49.5}, "ground_state": {"method": "r²SCAN", "program": "dft", "energy_above_hull_meV_per_atom": 0, "magnetic_order": "none"}, "notes_on_the_results": {"notes": ["The plasma frequency is 4.49 eV along a, 2.87 along c and 1.67 along b, with a root mean square of 3.22.", "The resistivity times λ is 7.98 × 10⁻¹⁶ Ω m² along a, 15.5 along c and 49.5 along b, with a harmonic mean of 14.3."]}, "run_times": {"this_property": ["r²SCAN single point with band energies, 3 runs (10 atoms, 432 k-points): from 9 s (bands at 120 k-points) to 13 s (bands at 264 k-points) on 16 vCPUs (AMD EPYC), summing to 33 s.", "BoltzTraP2, band interpolation and Boltzmann transport, 2 runs (10 atoms, 6 bands): 4 s (120 irreducible k-points) and 4 s (264 irreducible k-points) on 4 vCPUs (AMD EPYC).", "Together these used 9.3 vCPU-minutes."]}}